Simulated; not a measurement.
{"formula": "Hf2Pd2AlSb", "space_group": "I-42d", "property": "point defect", "of": {"defect": "Pd vacancy"}, "method": {"name": "HSE06 supercell at one k-point, with the atoms held where r²SCAN left them after a search in PBEsol, and corrected for its size", "program": "VASP 6.6.1, with our DFT code for the band gap and the permittivities, and pydefect 0.10.1 for the correction"}, "notes": ["Charges from +2 to −2 were calculated, in a supercell of 60 atoms whose images lie 11.7 Å apart. There, at one mean-value k-point, away from Γ, VASP relaxed ten defect structures with PBEsol, and then, with r²SCAN, the best at each charge that the defect held. A relaxation stops, often at its first step in the second functional, once it is predicted to gain under 4 meV more in the first or 8 meV in the second, and that gain is counted. One that runs out of steps may have up to 50 meV left. The size correction (after Kumagai and Oba) uses a static permittivity of 22 to 23 by axis.", "The remaining notes are on the crystal's structure and ground state.", "In an intermetallic compound, boride, carbide or silicide of a transition metal, the gap in r²SCAN can be too wide as well as too narrow."], "values": {"host_band_gap_eV": 0.69, "stable_charges": [0], "transition_levels": []}, "structure": {"cell": {"a": 6.245, "c": 12.492}, "sites": [["Hf", "8c", 0, 0, 0.2449], ["Pd", "8d", 0.2425, 0.25, 0.125], ["Al", "4a", 0, 0, 0], ["Sb", "4b", 0, 0, 0.5]], "relaxed_in": "r²SCAN", "starting_structure": "a calculated one from the Open Quantum Materials Database"}, "ground_state": {"method": "r²SCAN", "program": "our DFT code", "energy_above_hull_meV_per_atom": 0, "magnetic_order": "none"}, "notes_on_the_results": {"notes": ["VASP then ran HSE06 on one of the defect's structures and on the perfect cell, with the atoms held. Those are the states that were stable in r²SCAN or might become so, and the hybrid hasn't tested any other charge. The valence-band top is the perfect cell's highest level, moved by r²SCAN's step from its k-point to the true top, and the gap of 0.7 eV is HSE06's by our DFT code. These values leave out spin–orbit coupling, which narrows the ground state's gap by 0.02 eV.", "The defect is neutral at every Fermi level, with no level found in the gap. No positive state was found to be stable in the gap. No negative state was found to be stable in the gap.", "Counting from the valence-band top, the study from r²SCAN's energies, in the same gap, has no level in the gap.", "At a charge of 0, its 4 nearest Hf (at first 2.64 to 2.77 Å away) move about 0.2 Å inwards, its 2 nearest Al (at first 2.68 Å away) move about 0.05 Å outwards, and its 2 nearest Sb (at first 2.73 Å away) move about 0.05 Å inwards."], "on_the_method": {"known_error": "This sort of defect wasn't checked systematically, but donors' levels deeper than 0.1 eV were 0.3 eV from measured ones on average, and anion vacancies' 0.5 eV."}}, "run_times": {"this_property": ["Our DFT code, r²SCAN single point (12 atoms, 36 k-points): 18 s on 4 vCPUs (Intel Xeon).", "Our DFT code, HSE06 single point with band energies (12 atoms, 75 k-points, bands at 5 k-points): 4.8 min on 16 vCPUs (Intel Xeon).", "Our DFT code, r²SCAN single point with band energies (12 atoms, 75 k-points, bands at 4 k-points): 27 s on 4 vCPUs (Intel Xeon).", "Our DFT code, r²SCAN DFPT Γ-point phonons, permittivity and Born charges with their ground state (12 atoms, 147 k-points, further k-points of its own for the field's response): 4.9 min on 16 vCPUs (Intel Xeon).", "pydefect, finite-size charge corrections, 8 runs: 2 s each on 4 vCPUs (Intel Xeon), summing to 16 s.", "Its runs, timed or not, include those on the perfect crystal, and the semilocal search for the defect's structures."]}}